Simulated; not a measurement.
{"formula": "Rb3Sr(PO4)2", "space_group": "C2/m", "property": "relaxed structure and formation energy", "method": {"name": "r²SCAN", "program": "dft", "known_error": "On oxides and halides in our tests, it missed measured formation enthalpies by 0.07 eV per atom and volumes by 1% on average. Its competing phases and elements may have used any of our builds. Put on one zero, their energies agreed within 0.13 meV per atom in nine of ten, but about one magnetic run in fifty ended in another state."}, "notes": ["A learned potential took the relaxation's first steps, and DFT finished it. No distortion of lower symmetry was looked for, except any that an order of spins or orbitals brings, so the crystal may be unstable against one.", "The hull is built from a list of measured and predicted phases of these elements, in the same method. Most of those were relaxed by a learned potential and then loosely by DFT, which in a few left the potential's cell as it was.", "A label such as Rb1 counts that element's sites, in the structure's order.", "The formation energy is relative to bcc Rb, fcc Sr (ferromagnetic in r²SCAN, unlike the real metal; the moments lower that metal by about 8 meV per Sr atom), black P (measured enthalpies usually start from red P or else from white P, which lies higher) and O₂ molecules.", "Our list of phases has no other structure of this formula, so none was compared.", "r²SCAN can choose the wrong magnetic order, or give one to a crystal that really has none."], "caution": "Some of these results are doubtful; see the notes after them.", "values": {"formation_energy_eV_per_atom": -2.516, "energy_above_hull_meV_per_atom": 44, "cohesive_energy_eV_per_atom": 4.91, "band_gap_eV": 0.56, "gap_is_direct": false, "least_direct_gap_eV": 0.6, "density_g_per_cm3": 3.74, "volume_Å3_per_atom": 16.92, "magnetic_order": "ferromagnetic", "kind_of_order_is_decided_in_this_method": false, "net_moment_μB_per_formula_unit": 1.0, "dimensions_of_bonding": 3, "is_polar": false, "nearest_neighbours_Å": {"P–O": 1.54, "Sr–O": 2.46, "Rb–O": 2.76}, "neighbours": {"Rb1": "10 O (4 at 3.09, 2 at 3.20 and 4 at 3.24 Å)", "Rb2": "9 O at 2.76 to 3.22 Å [1 more O at 3.59 Å]", "Sr": "6 O (4 at 2.46 and 2 at 2.50 Å) [SrO₆ octahedron]", "P": "4 O (3 at 1.54 and 1 at 1.56 Å)", "O1": "1 P at 1.54 Å, 1 Sr at 2.50 Å and 3 Rb (2 at 2.98 and 1 at 3.20 Å)", "O2": "1 P at 1.56 Å and 3 Rb (1 at 2.76 and 2 at 3.24 Å)", "O3": "1 P at 1.54 Å, 1 Sr at 2.46 Å and 4 Rb at 2.99 to 3.22 Å"}, "shortest_distances_of_other_pairs_Å": {"Rb–P": 3.43, "Rb–Sr": 3.72, "Rb–Rb": 3.9}, "lowest_mixture_of_other_formulas": [{"formula": "Rb2SrP2O7", "space_group": "C2/c", "share_of_atoms": 0.429, "formation_energy_eV_per_atom": -2.722, "structure_is_from": "the Materials Project"}, {"formula": "Rb3PO4", "space_group": "Pnma", "share_of_atoms": 0.286, "formation_energy_eV_per_atom": -2.357, "structure_is_from": "the Materials Project"}, {"formula": "RbSrPO4", "space_group": "Pnma", "share_of_atoms": 0.25, "formation_energy_eV_per_atom": -2.874, "structure_is_by_analogy": true}, {"formula": "O2", "space_group": "C2/m", "share_of_atoms": 0.036, "formation_energy_eV_per_atom": -0.028, "structure_is_from": "the Materials Project"}], "energy_above_that_mixture_meV_per_atom": 44}, "structure": {"cell": {"a": 10.368, "b": 5.932, "c": 7.745, "beta": 96.09}, "sites": [["Rb", "2a", 0, 0, 0], ["Rb", "4i", 0.3273, 0, 0.2993], ["Sr", "2c", 0, 0, 0.5], ["P", "4i", 0.3485, 0, 0.7537], ["O", "4i", 0.1996, 0, 0.7127], ["O", "4i", 0.3743, 0, 0.9553], ["O", "8j", 0.093, 0.2875, 0.3212]], "relaxed_in": "r²SCAN", "before_relaxation": {"source": "a calculated one from the Alexandria database", "space_group": "P-3m1", "cell": {"a": 6.032, "c": 8.032}, "sites": [["Rb", "1a", 0, 0, 0], ["Rb", "2d", "1/3", "2/3", 0.2859], ["Sr", "1b", 0, 0, 0.5], ["P", "2d", "1/3", "2/3", 0.7471], ["O", "2d", "1/3", "2/3", 0.94], ["O", "6i", 0.1925, 0.8075, 0.6833]]}}, "notes_on_the_results": {"notes": ["The crystal's relaxation began in space group P-3m1 with 14 atoms in the primitive cell, and didn't keep that symmetry.", "Through its 6 O, Sr shares corners with 6 P. Through its 4 O, P shares corners with 3 Sr. That count leaves out Rb.", "The magnetic order is undecided, since the lowest states are too close to rank with confidence.", "The gap depends on the order: in r²SCAN and on the same k-points, another state, with opposed spins and no net moment, has a gap that is 0.12 eV wider.", "The band gap is indirect, from Γ to the zone-boundary point k = (1, 0, −0.5). Both edges of the gap belong to the minority spin. The least direct gap within one spin lies at the zone-boundary point k = (1, 0, −0.5). Here k is in the reciprocal axes of the conventional cell.", "Where a spin is spread over several atoms, as here, the gap in r²SCAN was typically about half of HSE06's in our tests."]}, "run_times": {"relaxation_and_ground_state": ["The learned potential PET-MAD, first guess at the structure, which DFT may not use (14 atoms): 14 s on 4 vCPUs (AMD EPYC).", "r²SCAN single point, 5 runs (14 atoms): from 12 s (36 k-points, spin-polarised) to 33 s (100 k-points, spin-polarised, light settings) on 4 vCPUs (Intel Xeon), summing to 1.8 min.", "r²SCAN single point, 16 runs (spin-polarised): from 9 s (28 atoms, 50 k-points, light settings) to 98 s (56 atoms, 96 k-points) on 16 vCPUs (Intel Xeon), summing to 9.9 min.", "r²SCAN relaxation, 8 runs (spin-polarised): from 15 s (28 atoms, 45 k-points, 2 steps) to 2.3 min (56 atoms, 40 k-points, 11 steps) on 16 vCPUs (Intel Xeon), summing to 7.4 min.", "r²SCAN single point with band energies, 3 runs (14 atoms, 180 k-points, spin-polarised): from 15 s (bands at 20 k-points) to 44 s (bands at 155 k-points) on 16 vCPUs (Intel Xeon), summing to 85 s.", "Together these used 5.1 vCPU-hours."]}}